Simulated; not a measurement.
{"material": "amorphous Al₀.₆Ta₀.₄O₁.₁₆N₀.₅ on Si", "family": "amorphous insulators on silicon, germanium and other cubic channels", "design": {"channel": "Si", "host": "Al", "guest": "Ta", "share": 0.4, "nitrogen": 0.3}, "what": "one periodic stack of amorphous Al₀.₆Ta₀.₄O₁.₁₆N₀.₅ and Si(001), with two interfaces", "formula": "Al29Ta19N28O65Si88", "method": "A stack is periodic, with two abrupt interfaces on Si(001), and has no native oxide, interlayer, hydrogen or fixed charge. The insulator has just enough extra anions to take the electrons of the faces' cut bonds. The insulator was melted and quenched between the faces by the learned potential PET-MAD, with every mass set to 25 u, under restraints that keep the channel whole, its back bonds free of anions, the anions apart and the film unpolarised. Then r²SCAN relaxed it for up to about eight steps at one k-point, with the channel's inner planes held, and lined up the two sides by the potentials at their atoms. The insulator's edges are medians over 6 cells of the glass alone, which PET-MAD quenched and r²SCAN relaxed. They are from PBE0 with 1/ε∞ of exact exchange, in one snapshot of PET-MAD's zero-point and 300 K vibrations. The channel's edges are HSE06's at r²SCAN's lattice, with the valence edge raised as spin–orbit coupling raises r²SCAN's. The code is our DFT code, but for the channel's lattice and spin–orbit shift and the glass's ε∞, which are VASP's.", "check_against_measurements": {"summary": "This method failed its check, against internal photoemission from one group on 12 channels and photoemission from seven groups on silicon. Between channels, a change in the insulator's conduction edge over the channel's valence edge was 0.68 eV off (root mean square), where 0.5 was allowed and predicting no change gives 0.70. A change of insulator was 0.69 eV off for electrons, against 0.64, and 0.87 for holes, against 0.92. Without silica, both were about twice as far off as predicting no change. Against internal photoemission, the conduction edges of insulators other than silica lay 0.5 eV too low on silicon, on average, and 0.5 eV too high on germanium. Barriers for holes were 0.7 eV too high on average, and Al₂O₃'s and HfO₂'s on silicon 0.9 to 2.3 eV too high. Nine of the alloy channels weren't compared, SiGe among them. The channel's gap, which the barrier for electrons subtracts, is unchecked, as are the density, the permittivity and the bonds.", "properties": {}}, "caveats": ["The potential feels no long-range field, and it sets where the ions near the interface end up, and so the interface's dipole. Melting eight pairs again in r²SCAN moved their mean barriers by up to 0.7 eV, and the standard errors leave that out.", "A stack has a gap if r²SCAN gives it over 0.3 eV at its one k-point. The others are averaged in, and the mean is unsound if they are the majority.", "By our own rule, a cell is partly crystallised if its cations' strongest Bragg peak is over half a perfect crystal's. Glassy ones have 0.15 to 0.4 of it, and some lie between.", "The hybrid's gaps of these glasses can miss those of real films by about 2 eV either way. Silica's is 9.9 eV against a measured 8.9 (Afanas'ev and Stesmans, 2000)."], "why_null": "On silicon, melts by this potential put the conduction edges of Al₂O₃, AlN and ZrO₂ 0.9 to 1.7 eV below those from internal photoemission, so such melts' barriers are left null where the cations are mostly Al or mostly Zr.", "against_photoemission": "This very pair wasn't compared. In the check's Al₂O₃ on Si, the insulator's conduction edge over the channel's valence edge is 1.37 eV below the median of 4 series of measurements (whose values span 0.6 eV), and the barrier for holes is 1.87 eV above the median of 6 series of measurements (whose values span 1.0 eV). Nitrogen moves the valence edge, and this design may miss by another amount.", "this_stack": {"electron_barrier_ev": null, "hole_barrier_ev": null, "r2scan_gap_at_one_k_point_ev": 0.283}, "mean_of_all_stacks": {"electron_barrier_ev": null, "hole_barrier_ev": null, "percent_with_a_gap": 60.0}, "partly_crystallised": false, "strongest_bragg_peak_of_the_cations": 0.214, "mean_atom_of_the_channel_faces": {"bonds_to_insulator_anions": 1.875, "bonds_to_insulator_cations": 0.125, "bonds_along_the_face": 0.125, "share_with_under_four_bonds": 0.0}, "largest_force_left_ev_angstrom": 0.043, "quench_ps": 14.1, "structure_from_learned_potential": {"lattice_angstrom": [[10.88, 0.0, 0.0], [0.0, 10.88, 0.0], [0.0, 0.0, 30.962]], "sites_fractional": [["Si", 0.0458, 0.0603, 0.44], ["Si", 0.2133, 0.2139, 0.435], ["Si", 0.9845, 0.4919, 0.4357], ["Si", 0.3001, 0.7785, 0.4449], ["Si", 0.4918, 0.0058, 0.4384], ["Si", 0.7878, 0.2729, 0.4376], ["Si", 0.5142, 0.5068, 0.4336], ["Si", 0.7228, 0.7049, 0.4488], ["Si", 0.1287, 0.3786, 0.3946], ["Si", 0.3709, 0.1258, 0.3922], ["Si", 0.134, 0.8807, 0.4032], ["Si", 0.3808, 0.6332, 0.3939], ["Si", 0.6322, 0.3686, 0.3935], ["Si", 0.8893, 0.1308, 0.3932], ["Si", 0.635, 0.8749, 0.4011], ["Si", 0.8681, 0.6299, 0.3951], ["Si", 0.0065, 0.2565, 0.3492], ["Si", 0.2466, 0.9964, 0.3514], ["Si", 0.0031, 0.757, 0.3553], ["Si", 0.2543, 0.5049, 0.3519], ["Si", 0.5006, 0.25, 0.3508], ["Si", 0.7551, 0.9991, 0.3538], ["Si", 0.5086, 0.7583, 0.3522], ["Si", 0.7507, 0.501, 0.3505], ["Si", 0.125, 0.125, 0.3075], ["Si", 0.375, 0.375, 0.3075], ["Si", 0.125, 0.625, 0.3075], ["Si", 0.375, 0.875, 0.3075], ["Si", 0.625, 0.125, 0.3075], ["Si", 0.875, 0.375, 0.3075], ["Si", 0.625, 0.625, 0.3075], ["Si", 0.875, 0.875, 0.3075], ["Si", 0.0, 0.0, 0.2635], ["Si", 0.25, 0.25, 0.2635], ["Si", 0.0, 0.5, 0.2635], ["Si", 0.25, 0.75, 0.2635], ["Si", 0.5, 0.0, 0.2635], ["Si", 0.75, 0.25, 0.2635], ["Si", 0.5, 0.5, 0.2635], ["Si", 0.75, 0.75, 0.2635], ["Si", 0.125, 0.375, 0.2196], ["Si", 0.375, 0.125, 0.2196], ["Si", 0.125, 0.875, 0.2196], ["Si", 0.375, 0.625, 0.2196], ["Si", 0.625, 0.375, 0.2196], ["Si", 0.875, 0.125, 0.2196], ["Si", 0.625, 0.875, 0.2196], ["Si", 0.875, 0.625, 0.2196], ["Si", 0.0, 0.25, 0.1757], ["Si", 0.25, 0.0, 0.1757], ["Si", 0.0, 0.75, 0.1757], ["Si", 0.25, 0.5, 0.1757], ["Si", 0.5, 0.25, 0.1757], ["Si", 0.75, 0.0, 0.1757], ["Si", 0.5, 0.75, 0.1757], ["Si", 0.75, 0.5, 0.1757], ["Si", 0.125, 0.125, 0.1318], ["Si", 0.375, 0.375, 0.1318], ["Si", 0.125, 0.625, 0.1318], ["Si", 0.375, 0.875, 0.1318], ["Si", 0.625, 0.125, 0.1318], ["Si", 0.875, 0.375, 0.1318], ["Si", 0.625, 0.625, 0.1318], ["Si", 0.875, 0.875, 0.1318], ["Si", 0.9981, 0.9984, 0.0877], ["Si", 0.2486, 0.2499, 0.0883], ["Si", 0.994, 0.5044, 0.0866], ["Si", 0.2454, 0.7545, 0.0859], ["Si", 0.4981, 0.0006, 0.0857], ["Si", 0.7485, 0.2494, 0.0863], ["Si", 0.4992, 0.5018, 0.0886], ["Si", 0.7479, 0.7494, 0.0862], ["Si", 0.1183, 0.3733, 0.0462], ["Si", 0.3688, 0.1251, 0.0419], ["Si", 0.1123, 0.8735, 0.0399], ["Si", 0.375, 0.6274, 0.045], ["Si", 0.6202, 0.3762, 0.0435], ["Si", 0.8691, 0.1159, 0.0434], ["Si", 0.6201, 0.8721, 0.0416], ["Si", 0.8672, 0.6226, 0.0392], ["Si", 0.0093, 0.2308, 0.0031], ["Si", 0.2153, 0.0273, 0.9994], ["Si", 0.9629, 0.7695, 0.9928], ["Si", 0.2602, 0.4846, 0.0052], ["Si", 0.4675, 0.281, 0.0012], ["Si", 0.7582, 0.9788, 0.9961], ["Si", 0.5135, 0.7282, 0.9968], ["Si", 0.7195, 0.5129, 0.9952], ["Ta", 0.7255, 0.2742, 0.6002], ["N", 0.5854, 0.2847, 0.6363], ["O", 0.4217, 0.1908, 0.7043], ["N", 0.2998, 0.3902, 0.5636], ["O", 0.6768, 0.6611, 0.8833], ["O", 0.1632, 0.5552, 0.876], ["O", 0.1113, 0.2294, 0.7485], ["O", 0.0092, 0.7086, 0.9482], ["Al", 0.7032, 0.5002, 0.8935], ["N", 0.5361, 0.1595, 0.8694], ["Ta", 0.3965, 0.2434, 0.7592], ["Ta", 0.806, 0.4424, 0.7545], ["O", 0.1368, 0.8036, 0.6661], ["Ta", 0.8949, 0.3054, 0.9046], ["O", 0.48, 0.7643, 0.6321], ["Ta", 0.4682, 0.128, 0.6436], ["O", 0.8418, 0.8375, 0.7555], ["N", 0.5913, 0.8796, 0.7212], ["N", 0.4917, 0.5084, 0.6382], ["O", 0.8397, 0.1882, 0.6388], ["O", 0.9231, 0.2916, 0.965], ["O", 0.5308, 0.4988, 0.9118], ["Ta", 0.0153, 0.2182, 0.6102], ["Ta", 0.1853, 0.9686, 0.6709], ["O", 0.047, 0.9887, 0.8898], ["Al", 0.4992, 0.8562, 0.8452], ["O", 0.2735, 0.1337, 0.8803], ["O", 0.1801, 0.9868, 0.7301], ["O", 0.3375, 0.3614, 0.8793], ["N", 0.4042, 0.1916, 0.5895], ["Al", 0.658, 0.0626, 0.9012], ["O", 0.9997, 0.0672, 0.4923], ["Al", 0.4327, 0.9593, 0.5129], ["N", 0.459, 0.7638, 0.9475], ["O", 0.2924, 0.6395, 0.797], ["O", 0.252, 0.2485, 0.4847], ["O", 0.0392, 0.6101, 0.6575], ["N", 0.7868, 0.7483, 0.4954], ["N", 0.7916, 0.6156, 0.7728], ["O", 0.5258, 0.6157, 0.5542], ["Al", 0.8092, 0.7742, 0.636], ["O", 0.891, 0.088, 0.7251], ["O", 0.2938, 0.1338, 0.7949], ["O", 0.7481, 0.4557, 0.9476], ["O", 0.8817, 0.8088, 0.8398], ["O", 0.6691, 0.4211, 0.7155], ["O", 0.8187, 0.9826, 0.5473], ["O", 0.6418, 0.9116, 0.8776], ["Al", 0.1404, 0.0858, 0.7715], ["N", 0.7536, 0.201, 0.4834], ["Al", 0.0204, 0.8977, 0.845], ["Al", 0.8688, 0.9982, 0.7683], ["O", 0.6227, 0.6261, 0.986], ["N", 0.5122, 0.088, 0.4853], ["O", 0.8567, 0.4518, 0.8776], ["Al", 0.8954, 0.0553, 0.6719], ["O", 0.0433, 0.5614, 0.4758], ["O", 0.3915, 0.9369, 0.8779], ["Al", 0.3947, 0.0758, 0.8467], ["O", 0.9278, 0.7396, 0.5974], ["Ta", 0.0863, 0.3956, 0.7606], ["Al", 0.5149, 0.6589, 0.9053], ["Ta", 0.9537, 0.6914, 0.788], ["N", 0.7881, 0.176, 0.8807], ["O", 0.545, 0.2289, 0.7844], ["Ta", 0.1277, 0.9686, 0.5449], ["Al", 0.183, 0.4885, 0.5897], ["Al", 0.1826, 0.3956, 0.8657], ["O", 0.2497, 0.6142, 0.6195], ["O", 0.6611, 0.1367, 0.5631], ["O", 0.7067, 0.8066, 0.5904], ["O", 0.1533, 0.8712, 0.5928], ["O", 0.8885, 0.2361, 0.5619], ["Al", 0.1104, 0.6691, 0.5096], ["Al", 0.5077, 0.8928, 0.6682], ["Ta", 0.2723, 0.21, 0.5442], ["Al", 0.0357, 0.457, 0.6719], ["N", 0.6231, 0.5901, 0.4615], ["O", 0.1022, 0.7668, 0.8276], ["Al", 0.243, 0.6875, 0.8494], ["N", 0.5919, 0.0104, 0.6343], ["N", 0.0602, 0.086, 0.6503], ["Ta", 0.3882, 0.5894, 0.7518], ["Al", 0.3387, 0.859, 0.9237], ["N", 0.3576, 0.988, 0.6602], ["Al", 0.6017, 0.9489, 0.7755], ["N", 0.1171, 0.1385, 0.9769], ["O", 0.4546, 0.4406, 0.476], ["O", 0.2612, 0.977, 0.9518], ["N", 0.4082, 0.8827, 0.4595], ["N", 0.7243, 0.6634, 0.6742], ["O", 0.6325, 0.3774, 0.858], ["Al", 0.1382, 0.64, 0.9259], ["Ta", 0.493, 0.3238, 0.8964], ["O", 0.3811, 0.4129, 0.751], ["Ta", 0.4624, 0.3743, 0.5909], ["O", 0.8615, 0.8766, 0.9799], ["O", 0.0536, 0.7092, 0.7418], ["O", 0.8878, 0.383, 0.4489], ["O", 0.7249, 0.0494, 0.7936], ["Al", 0.6618, 0.9756, 0.5804], ["N", 0.067, 0.2771, 0.8896], ["N", 0.1172, 0.1506, 0.5648], ["N", 0.0361, 0.8263, 0.5171], ["O", 0.1588, 0.4847, 0.7149], ["O", 0.6913, 0.0412, 0.9554], ["O", 0.0147, 0.007, 0.8], ["Ta", 0.6951, 0.2181, 0.8266], ["Al", 0.7272, 0.7907, 0.8533], ["Ta", 0.6562, 0.4951, 0.6605], ["O", 0.1021, 0.6071, 0.5621], ["O", 0.5172, 0.2539, 0.9521], ["O", 0.4302, 0.7099, 0.859], ["O", 0.8427, 0.9148, 0.6564], ["N", 0.0838, 0.3752, 0.6231], ["N", 0.2829, 0.0177, 0.5282], ["N", 0.9353, 0.4071, 0.716], ["Al", 0.6083, 0.2019, 0.512], ["O", 0.6294, 0.8064, 0.8064], ["Al", 0.3842, 0.639, 0.6482], ["O", 0.4697, 0.9767, 0.8057], ["Ta", 0.6956, 0.7351, 0.7332], ["Ta", 0.8726, 0.8128, 0.5405], ["Al", 0.5597, 0.5138, 0.513], ["Ta", 0.1355, 0.12, 0.9121], ["Al", 0.0948, 0.7144, 0.6123], ["O", 0.7693, 0.4429, 0.6166], ["O", 0.3593, 0.3801, 0.9894], ["O", 0.1852, 0.3808, 0.8099], ["Al", 0.5514, 0.753, 0.5793], ["O", 0.5299, 0.8975, 0.5526], ["N", 0.3222, 0.664, 0.7028], ["O", 0.2519, 0.7087, 0.4875], ["O", 0.2246, 0.7608, 0.9027], ["Al", 0.1483, 0.666, 0.6985], ["O", 0.9942, 0.5206, 0.7948], ["O", 0.2005, 0.5429, 0.963], ["N", 0.8069, 0.3127, 0.7957], ["N", 0.5914, 0.3609, 0.5467], ["Al", 0.8631, 0.1272, 0.5189], ["O", 0.5528, 0.6317, 0.7473]]}, "structure_after_r2scan": {"lattice_angstrom": [[10.88, 0.0, 0.0], [0.0, 10.88, 0.0], [0.0, 0.0, 30.962]], "sites_fractional": [["Si", 0.0479, 0.0606, 0.4402], ["Si", 0.2124, 0.2139, 0.4355], ["Si", 0.982, 0.4922, 0.4381], ["Si", 0.2999, 0.7778, 0.4458], ["Si", 0.4878, 0.0084, 0.4405], ["Si", 0.7884, 0.2726, 0.4391], ["Si", 0.5152, 0.5062, 0.4358], ["Si", 0.7228, 0.7057, 0.4504], ["Si", 0.1283, 0.3801, 0.3959], ["Si", 0.3708, 0.1286, 0.3924], ["Si", 0.1336, 0.881, 0.4039], ["Si", 0.3812, 0.632, 0.3953], ["Si", 0.6328, 0.3682, 0.3948], ["Si", 0.8888, 0.1303, 0.394], ["Si", 0.6348, 0.8754, 0.4019], ["Si", 0.8683, 0.6309, 0.3957], ["Si", 0.0064, 0.2566, 0.3503], ["Si", 0.2477, 0.9966, 0.3522], ["Si", 0.0034, 0.7571, 0.3556], ["Si", 0.2542, 0.5051, 0.3525], ["Si", 0.502, 0.2512, 0.3512], ["Si", 0.7546, 0.9993, 0.3543], ["Si", 0.5083, 0.7572, 0.3533], ["Si", 0.7505, 0.5012, 0.3516], ["Si", 0.125, 0.125, 0.3075], ["Si", 0.375, 0.375, 0.3075], ["Si", 0.125, 0.625, 0.3075], ["Si", 0.375, 0.875, 0.3075], ["Si", 0.625, 0.125, 0.3075], ["Si", 0.875, 0.375, 0.3075], ["Si", 0.625, 0.625, 0.3075], ["Si", 0.875, 0.875, 0.3075], ["Si", 0.0, 0.0, 0.2635], ["Si", 0.25, 0.25, 0.2635], ["Si", 0.0, 0.5, 0.2635], ["Si", 0.25, 0.75, 0.2635], ["Si", 0.5, 0.0, 0.2635], ["Si", 0.75, 0.25, 0.2635], ["Si", 0.5, 0.5, 0.2635], ["Si", 0.75, 0.75, 0.2635], ["Si", 0.125, 0.375, 0.2196], ["Si", 0.375, 0.125, 0.2196], ["Si", 0.125, 0.875, 0.2196], ["Si", 0.375, 0.625, 0.2196], ["Si", 0.625, 0.375, 0.2196], ["Si", 0.875, 0.125, 0.2196], ["Si", 0.625, 0.875, 0.2196], ["Si", 0.875, 0.625, 0.2196], ["Si", 0.0, 0.25, 0.1757], ["Si", 0.25, 0.0, 0.1757], ["Si", 0.0, 0.75, 0.1757], ["Si", 0.25, 0.5, 0.1757], ["Si", 0.5, 0.25, 0.1757], ["Si", 0.75, 0.0, 0.1757], ["Si", 0.5, 0.75, 0.1757], ["Si", 0.75, 0.5, 0.1757], ["Si", 0.125, 0.125, 0.1318], ["Si", 0.375, 0.375, 0.1318], ["Si", 0.125, 0.625, 0.1318], ["Si", 0.375, 0.875, 0.1318], ["Si", 0.625, 0.125, 0.1318], ["Si", 0.875, 0.375, 0.1318], ["Si", 0.625, 0.625, 0.1318], ["Si", 0.875, 0.875, 0.1318], ["Si", 0.999, 0.9973, 0.088], ["Si", 0.248, 0.2491, 0.088], ["Si", 0.9963, 0.5019, 0.0872], ["Si", 0.2467, 0.7525, 0.0868], ["Si", 0.4994, 0.9999, 0.0866], ["Si", 0.7502, 0.2478, 0.0869], ["Si", 0.4995, 0.5008, 0.089], ["Si", 0.7482, 0.7495, 0.0869], ["Si", 0.1156, 0.3699, 0.0448], ["Si", 0.3703, 0.1223, 0.0426], ["Si", 0.1147, 0.8701, 0.0409], ["Si", 0.3735, 0.6251, 0.0453], ["Si", 0.6219, 0.374, 0.0446], ["Si", 0.8695, 0.1141, 0.0435], ["Si", 0.6191, 0.8715, 0.042], ["Si", 0.8699, 0.6216, 0.0413], ["Si", 0.0101, 0.2232, 0.0017], ["Si", 0.2194, 0.0208, 0.0009], ["Si", 0.9669, 0.765, 0.9951], ["Si", 0.261, 0.4806, 0.0059], ["Si", 0.4697, 0.2782, 0.003], ["Si", 0.7616, 0.9738, 0.9976], ["Si", 0.5131, 0.7253, 0.9983], ["Si", 0.7217, 0.5146, 0.999], ["Ta", 0.7307, 0.2727, 0.6004], ["N", 0.5951, 0.2801, 0.6385], ["O", 0.4338, 0.177, 0.7084], ["N", 0.3057, 0.3866, 0.5651], ["O", 0.6829, 0.6481, 0.884], ["O", 0.1635, 0.5466, 0.876], ["O", 0.1702, 0.2218, 0.7442], ["O", 0.0142, 0.7041, 0.9505], ["Al", 0.7106, 0.4883, 0.8978], ["N", 0.5454, 0.1468, 0.8717], ["Ta", 0.3822, 0.2318, 0.7609], ["Ta", 0.8274, 0.4333, 0.7566], ["O", 0.1448, 0.7946, 0.6656], ["Ta", 0.9059, 0.2849, 0.9008], ["O", 0.4852, 0.7593, 0.6329], ["Ta", 0.476, 0.1235, 0.6462], ["O", 0.8508, 0.8288, 0.756], ["N", 0.5965, 0.868, 0.7222], ["N", 0.4961, 0.4994, 0.6415], ["O", 0.8463, 0.184, 0.6393], ["O", 0.9234, 0.2722, 0.9611], ["O", 0.5372, 0.4871, 0.9145], ["Ta", 0.0202, 0.2175, 0.6101], ["Ta", 0.1892, 0.9616, 0.6678], ["O", 0.0681, 0.9812, 0.888], ["Al", 0.5048, 0.8457, 0.8462], ["O", 0.3012, 0.1365, 0.8889], ["O", 0.1817, 0.9751, 0.7272], ["O", 0.3462, 0.3635, 0.876], ["N", 0.4092, 0.1887, 0.5923], ["Al", 0.6674, 0.0497, 0.9011], ["O", 0.0035, 0.0664, 0.4931], ["Al", 0.4348, 0.9556, 0.515], ["N", 0.4622, 0.7548, 0.9479], ["O", 0.299, 0.626, 0.7978], ["O", 0.2542, 0.2458, 0.4853], ["O", 0.0364, 0.6065, 0.6588], ["N", 0.7875, 0.7492, 0.4971], ["N", 0.8008, 0.6076, 0.7729], ["O", 0.5324, 0.6125, 0.5565], ["Al", 0.8148, 0.7723, 0.6378], ["O", 0.9115, 0.0839, 0.7265], ["O", 0.2934, 0.1111, 0.8004], ["O", 0.7555, 0.4606, 0.9522], ["O", 0.8895, 0.8001, 0.8403], ["O", 0.6927, 0.4145, 0.7157], ["O", 0.8255, 0.9825, 0.5493], ["O", 0.6471, 0.8981, 0.8781], ["Al", 0.1501, 0.0728, 0.77], ["N", 0.7541, 0.198, 0.4846], ["Al", 0.0288, 0.8896, 0.8447], ["Al", 0.8764, 0.9906, 0.768], ["O", 0.6244, 0.6261, 0.9899], ["N", 0.509, 0.089, 0.4881], ["O", 0.8648, 0.438, 0.8811], ["Al", 0.9056, 0.0544, 0.6727], ["O", 0.0386, 0.5612, 0.4788], ["O", 0.3908, 0.9253, 0.8773], ["Al", 0.4015, 0.0666, 0.848], ["O", 0.9301, 0.7351, 0.5987], ["Ta", 0.1084, 0.3861, 0.756], ["Al", 0.5203, 0.647, 0.9064], ["Ta", 0.9633, 0.6861, 0.7867], ["N", 0.7962, 0.1557, 0.8773], ["O", 0.5279, 0.2274, 0.7905], ["Ta", 0.1263, 0.9715, 0.5454], ["Al", 0.1887, 0.4866, 0.5902], ["Al", 0.188, 0.3876, 0.8657], ["O", 0.2527, 0.6063, 0.6233], ["O", 0.6633, 0.1337, 0.5645], ["O", 0.7115, 0.8067, 0.5925], ["O", 0.1471, 0.8807, 0.5962], ["O", 0.8919, 0.2331, 0.5625], ["Al", 0.1117, 0.67, 0.5106], ["Al", 0.5119, 0.8864, 0.6696], ["Ta", 0.2817, 0.2078, 0.5444], ["Al", 0.0385, 0.4524, 0.6714], ["N", 0.6231, 0.5915, 0.4632], ["O", 0.11, 0.758, 0.8269], ["Al", 0.2485, 0.677, 0.8499], ["N", 0.598, 0.0056, 0.6366], ["N", 0.0671, 0.0872, 0.6503], ["Ta", 0.3947, 0.5785, 0.7523], ["Al", 0.3416, 0.8487, 0.9241], ["N", 0.363, 0.9831, 0.6606], ["Al", 0.6078, 0.9382, 0.776], ["N", 0.1218, 0.131, 0.9777], ["O", 0.4577, 0.439, 0.4784], ["O", 0.2671, 0.9666, 0.9537], ["N", 0.4059, 0.8844, 0.4607], ["N", 0.7302, 0.6581, 0.6747], ["O", 0.6414, 0.3621, 0.8629], ["Al", 0.1386, 0.6321, 0.9261], ["Ta", 0.4949, 0.3131, 0.8977], ["O", 0.3717, 0.4026, 0.7501], ["Ta", 0.4661, 0.37, 0.5936], ["O", 0.8654, 0.8715, 0.9823], ["O", 0.0652, 0.7044, 0.7415], ["O", 0.884, 0.385, 0.4514], ["O", 0.7296, 0.0428, 0.7912], ["Al", 0.6651, 0.9745, 0.5819], ["N", 0.0807, 0.2636, 0.8891], ["N", 0.1245, 0.1552, 0.5646], ["N", 0.0373, 0.826, 0.5195], ["O", 0.1697, 0.4856, 0.7114], ["O", 0.6988, 0.034, 0.9555], ["O", 0.0223, 0.9987, 0.7995], ["Ta", 0.6933, 0.2079, 0.8266], ["Al", 0.7342, 0.7775, 0.8538], ["Ta", 0.6646, 0.4892, 0.6619], ["O", 0.1112, 0.6094, 0.5636], ["O", 0.5187, 0.2472, 0.9539], ["O", 0.4363, 0.6988, 0.8599], ["O", 0.8533, 0.9116, 0.6585], ["N", 0.0879, 0.3743, 0.6225], ["N", 0.2853, 0.011, 0.5316], ["N", 0.9573, 0.3801, 0.7177], ["Al", 0.6096, 0.2014, 0.5138], ["O", 0.638, 0.7954, 0.8065], ["Al", 0.3914, 0.6326, 0.6496], ["O", 0.4798, 0.9673, 0.8072], ["Ta", 0.701, 0.7242, 0.7343], ["Ta", 0.8737, 0.8115, 0.5423], ["Al", 0.5628, 0.5105, 0.5151], ["Ta", 0.1531, 0.1103, 0.9135], ["Al", 0.0947, 0.7119, 0.6136], ["O", 0.7768, 0.4409, 0.6178], ["O", 0.3621, 0.3772, 0.9911], ["O", 0.1825, 0.3665, 0.8103], ["Al", 0.5577, 0.751, 0.5806], ["O", 0.535, 0.8949, 0.5539], ["N", 0.3327, 0.6624, 0.7046], ["O", 0.2531, 0.7074, 0.4885], ["O", 0.2276, 0.7507, 0.9028], ["Al", 0.1582, 0.6588, 0.6974], ["O", 0.0018, 0.5088, 0.7891], ["O", 0.2035, 0.5356, 0.9627], ["N", 0.8057, 0.3097, 0.798], ["N", 0.5953, 0.3577, 0.5487], ["Al", 0.8654, 0.1252, 0.5194], ["O", 0.5614, 0.6155, 0.7477]]}, "definitions": "The barrier for holes is the channel's valence edge less the insulator's, and that for electrons is the insulator's conduction edge less the channel's. By our own rule, the glass's valence edge passes over one filled level for every 20 anions, which in oxides usually puts it 0.2 to 0.7 eV under the highest, and with nitrogen can put it further. Its conduction edge passes over up to as many empty levels that are spread over fewer than ten atoms.", "run_times": ["r²SCAN and HSE06 on the channel's crystal in our DFT code (8 atoms): 26 s on 16 vCPUs (Intel Xeon).", "melt, quench and vibrations of the glass with PET-MAD, 6 runs (114 atoms): 4,423 to 4,719 s each on 4 vCPUs (AMD EPYC).", "r²SCAN relaxation of the glass in our DFT code, 6 runs (114 atoms): 211 to 469 s each on 16 vCPUs (AMD EPYC, Intel Xeon).", "levels of the glass in our DFT code, once with HSE06 and twice with dielectric-dependent PBE0, 6 runs (114 atoms): 229 to 441 s each on 16 vCPUs (AMD EPYC, Intel Xeon).", "melt and quench of the insulator on the channel with PET-MAD, 10 runs (229 atoms): 650 to 1,356 s each on 16 vCPUs (AMD EPYC, Intel Xeon).", "r²SCAN relaxation of the stack in our DFT code, 10 runs (229 atoms): 103 to 203 s each on 16 vCPUs (AMD EPYC, Intel Xeon)."]}